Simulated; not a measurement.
{"formula": "BaEr2CuO5", "space_group": "Pnma", "property": "effective masses", "method": {"name": "r²SCAN without spin–orbit coupling or phonons, as the bare bands' conductivity masses, averaged over each edge's carriers at 300 K", "program": "Our DFT code and BoltzTraP2 26.3.1"}, "notes": ["A carrier's mass is the harmonic mean over directions.", "The distance to the next band is the least at one k-point, among the states within 0.1 eV of the edge.", "The masses are averaged over magnetic domains.", "Real 4f levels, which are left out, can lie within the gap, and then take the place of a band edge.", "The moments are held in their order, which a real crystal may have lost at 300 K. Another order, even of nearly the same energy, can halve or double a heavy mass.", "Values are capped at 50 mₑ. A heavier mass is only rough, and the interpolation's noise can make it far too light.", "The remaining notes are on the crystal's structure and ground state.", "Er is calculated as trivalent, with its 4f electrons held in the core, so their moment and levels are left out. Its PAW file is pslibrary's, regenerated with an added f projector that was set by agreement with VASP.", "r²SCAN can choose the wrong magnetic order, or give one to a crystal that really has none."], "caution": "Some of these results are doubtful; see the notes after them.", "values": {"electron_mass_mₑ": 13, "electron_masses_by_direction_mₑ": {"along b": 6.6, "along a": 15, "along c": "over 50"}, "electron_density_of_states_mass_mₑ": 12, "effective_density_of_conduction_states_at_300_K_per_cm3": 1e+21, "distance_to_the_next_conduction_band_of_its_spin_eV": 0.0, "hole_mass_mₑ": 16, "hole_masses_by_direction_mₑ": {"along a": 10, "along b": 17, "along c": 31}, "hole_density_of_states_mass_mₑ": 13, "effective_density_of_valence_states_at_300_K_per_cm3": 1.2e+21, "distance_to_the_next_valence_band_of_its_spin_eV": 0.0}, "structure": {"cell": {"a": 12.057, "b": 5.615, "c": 7.076}, "sites": [["Ba", "4c", 0.0953, 0.25, 0.07], ["Er", "4c", 0.2122, 0.25, 0.6158], ["Er", "4c", 0.4258, 0.25, 0.8977], ["Cu", "4c", 0.3392, 0.25, 0.2842], ["O", "4c", 0.399, 0.25, 0.584], ["O", "8d", 0.0677, -0.0055, 0.6632], ["O", "8d", 0.2276, 0.0036, 0.3573]], "relaxed_in": "r²SCAN", "starting_structure": "a measured one from the Crystallography Open Database"}, "ground_state": {"method": "r²SCAN", "program": "our DFT code", "energy_above_hull_meV_per_atom": 0, "magnetic_order_without_4f_moments": "antiferromagnetic"}, "notes_on_the_results": {"notes": ["Electrons: 6.59 mₑ along b, 15.0 along a and 110 along c, with a harmonic mean of 13.2. Their density-of-states mass, with all bands and valleys, is 11.7 mₑ. At the edge's own wavevector, the next band of its spin lies 0.01 eV higher. Among the states within 0.1 eV of the edge, that vertical distance falls to zero.", "The gap of these bands, 1.59 eV, is well under HSE06's, 3.76, but HSE06 can overstate the gaps of such compounds, so either may be the nearer.", "The magnetic cell is twice as large as the crystal's primitive cell. That folds the bands, so the next band can be the same one, brought from another wavevector.", "The interpolation failed our checks on a uniform k-mesh of 60 points, so these masses are from one of 144, with any finer points near the band edges.", "The remaining notes are on the crystal's structure and ground state.", "Without a U, the gap in r²SCAN of a compound with moments on an open d shell can be several times too narrow."], "on_the_method": {"known_error": "We have no test on magnets or on bands as narrow as its electrons' and holes', whose masses depend strongly on the functional, and whose real carriers often hop as small polarons."}}, "run_times": {"this_property": ["Our DFT code, r²SCAN single point with band energies, 27 runs (72 atoms, 48 k-points, spin-polarised): from 61 s (bands at 2 k-points) to 7.0 min (bands at 140 k-points) on 16 vCPUs (AMD EPYC), summing to 2.1 h.", "BoltzTraP2, band interpolation and Boltzmann transport (72 atoms, 30 bands, 284 irreducible k-points): 5 s on 4 vCPUs (Intel Xeon).", "BoltzTraP2, band interpolation and Boltzmann transport (72 atoms, 30 bands, 995 irreducible k-points): 49 s on 32 vCPUs (AMD EPYC).", "Together these used 35 vCPU-hours."]}}